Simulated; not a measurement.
{"formula": "BaCr2Nb2O11", "space_group": "C2", "property": "orbital make-up of the electronic states", "method": {"name": "r²SCAN+U (U = 1 eV on Cr), with Löwdin's projections of the states", "program": "our DFT code", "known_error": "In our tests on eleven compounds of Cr to Ni, VASP's U, which acts on other orbitals than our DFT code's, gave the d states 1 to 9 points more of the valence edge, in one made the lowest empty state another band's, and moved the d states' centre up by up to 0.4 eV and the anion's p down by up to 0.6 in the five where those were compared, while another choice of orbitals often changes a share by 10 to 60% of itself."}, "notes": ["Our DFT code projects the states on free atoms' orbitals, made orthogonal by Löwdin's method, and our own script averages over energy, so counts and shares are approximate.", "A shell's centre is the mean energy of the middle 80% of its filled states, over all its element's atoms, and its marks are the means around their 10% and 90% points. Its count includes its share of the bonds, so a formally empty shell has one too.", "What a shell has below the lowest energy that is counted, as in the 2s bands of N, O and F, is left out, so its count can be short.", "Energies are from the valence-band top, and states are counted down to −12 eV, or −17 for Ba 5p. A shell may have gaps between its marks, so its centre is a mean and needn't be a level. Weight in a distant band can pull a mark far out, and the centre too.", "The U lowers the filled states of the shell that it acts on and raises the empty ones, so these figures depend on its size.", "The shares of the highest filled and the lowest empty state are means over any states that are degenerate with them. Those within 0.3 eV can differ, since a flatter band nearby can outweigh that state.", "The rest of the states lies in shells that aren't named, such as most elements' outer s, or in no orbital, as between the atoms. Most metals' empty p shells aren't projected on, so their neighbours' counts and shares take in part of that weight.", "The empty d shell of Ba is projected on for the shares, and not for the counts.", "The d shell of Ba is wide enough to take in part of the neighbours' states, so its weight in the filled states can be too high.", "These states are calculated without spin–orbit coupling, which would split Ba 5p.", "The remaining notes are on the crystal's structure and ground state.", "r²SCAN+U can choose the wrong magnetic order, or give one to a crystal that really has none.", "With a U, an order of the d orbitals can distort a crystal far more than it really does."], "caution": "The crystal's structure or ground state is in some doubt; see the notes after the results.", "structure": {"cell": {"a": 9.492, "b": 5.502, "c": 9.954, "beta": 108.29}, "sites": [["Ba", "2a", 0, 0, 0], ["Cr", "4c", 0.105, 0.5207, 0.8062], ["Nb", "4c", 0.1288, 0.015, 0.3947], ["O", "2b", 0, 0.0994, 0.5], ["O", "4c", 0.003, 0.2719, 0.2351], ["O", "4c", 0.0082, 0.7819, 0.7314], ["O", "4c", 0.1642, 0.5748, 0.9755], ["O", "4c", 0.2386, 0.7896, 0.5204], ["O", "4c", 0.242, 0.9886, 0.2499]], "relaxed_in": "r²SCAN+U (U = 1 eV on Cr)", "starting_structure": "a calculated one from the Open Quantum Materials Database"}, "values": {"filled_shells": {"Ba 5p": {"electrons_per_atom": 5.9, "centre_eV": -12.02, "lower_mark_eV": -12.1, "upper_mark_eV": -11.3}, "Cr 3d": {"electrons_per_atom": 3.9, "centre_eV": -4.85, "lower_mark_eV": -6.2, "upper_mark_eV": -1.4}, "Nb 4d": {"electrons_per_atom": 2.5, "centre_eV": -5.29, "lower_mark_eV": -6.8, "upper_mark_eV": -3.2}, "O 2p": {"electrons_per_atom": 4.8, "centre_eV": -3.96, "lower_mark_eV": -6.1, "upper_mark_eV": -2.2}}, "shares_within_0.3_eV_of_the_valence_band_top_percent": {"Cr 3d": 45, "O 2p": 42, "Nb 4d": 8, "Ba 5d": 1, "the rest": 4}, "shares_within_0.3_eV_of_the_conduction_band_bottom_percent": {"Cr 3d": 51, "O 2p": 36, "Nb 4d": 8, "Ba 5d": 1, "the rest": 4}, "shares_of_the_highest_filled_state_percent": {"O 2p": 46, "Cr 3d": 45, "Nb 4d": 4, "Ba 5d": 2, "the rest": 3}, "shares_of_the_lowest_empty_state_percent": {"Cr 3d": 50, "O 2p": 32, "Nb 4d": 13, "Ba 5d": 2, "the rest": 3}}, "ground_state": {"method": "r²SCAN+U", "program": "our DFT code", "energy_above_hull_meV_per_atom": 96, "magnetic_order": "antiferromagnetic"}, "notes_on_the_results": {"notes": ["The highest energy at which Ba 5p holds most of the states is −11.95 eV, and the next band begins 5.00 eV above that.", "The remaining notes are on the crystal's structure and ground state.", "The crystal's relaxation began in space group R-3m with 16 atoms in the primitive cell, and didn't keep that symmetry.", "The electrons with a U may settle in several states, and this is the lowest that a search found in this cell.", "In our tests on oxides of tetravalent or pentavalent Cr, so narrow a gap in r²SCAN with a U was typically a quarter of HSE06's. So it may be several times too narrow, though the only one that we could set against measurement was too wide."]}, "run_times": {"this_property": ["Our DFT code, r²SCAN+U single point with density of states, 2 runs (32 atoms, 108 k-points, 726-point k-mesh for the density of states, spin-polarised): 10 to 12 min each on 16 vCPUs (AMD EPYC).", "Of these, the runs added for the analysis of the shells (methods run: r²SCAN+U) used 3.2 vCPU-hours.", "Of these, the runs added for the analysis of the band edges (methods run: r²SCAN+U) used 2.7 vCPU-hours.", "A calculation may also rest on runs that weren't added for it."]}}